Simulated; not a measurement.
{"material": "amorphous SiO₂/largely crystalline HfO₂ with an oxide layer of 50% Ba and 50% Y, at 3.6×10¹⁴ cations/cm²", "family": "thinner and thicker dipole layers between amorphous silica and largely crystalline hafnia", "design": {"dopant": "Y", "codopant": "Ba", "share": 50, "cations": 4}, "added_cations_1e14_per_cm2": {"Ba": 1.81, "Y": 1.81}, "method": "Learned potentials made this structure. NEP89 quenched the two films, and PET-MAD relaxed them, and then, with every mass set to 25 u, melted the middle of the stack at 5000 K, held it at 3200 K for 4.5 ps, cooled it to 1400 K in 9 ps and then to 100 K, and relaxed it. r²SCAN at 500 eV (PAW, Γ point, dipole correction) then relaxed it for up to 12 steps, towards 0.12 eV/Å. Atoms tagged 0 stayed where the potentials put them, and those tagged 2 moved as one body. The undoped stacks' and crystalline oxides' values were calculated beforehand in the DFT code, with the same PAW files. A threshold shift is the vacuum step of a blank, which is the same stack with a layer of HfO₂, less this stack's. The blank's layer has as many cations as this one. What HSE06 adds to the blank is taken from a blank with eight. No cell was tested for whether bonds still join the silica to the hafnia.", "check_against_measurements": "At this dose the method failed its check. With La, Al and Y, mean shifts from the blank were 0.165 V off, where predicting no shift gives 0.166, though the three came out in the measured order. From the stack with no layer, which wasn't the check's zero, they were 0.05 V off. The measured values were interpolated or scaled from other doses, and the other elements and quantities are unchecked at this one. No measured shift was compared for Ba. Measured with Y alone, in other stacks: −0.14 V for 0.1 nm of its oxide, and −0.22 V for 0.7 nm (Zheng et al., IEEE Transactions on Electron Devices, 2022).", "limits": "There is no silicon channel, gate metal or fixed charge, and the layer was put at the interface by hand. The potentials have no explicit long-range electrostatics. PET-MAD's energies favour large dipoles more than r²SCAN's do, so it probably exaggerates differences between layers. The slab's free faces can set its gap. The melt's height is fixed by an assumed volume for each oxide, which the added thickness mostly repeats.", "note": "This is one small glass. Its step scatters from glass to glass by 0.6 to 1.2 V, depending on the layer, so only the mean of many is a prediction. A state's shares are as the DFT code divides it among the atoms, and another division would give other shares.", "zero_of_the_shifts": "The blank only adds HfO₂ to HfO₂, which should shift nothing, yet its vacuum step lies 0.21 ± 0.05 V from that of the stack with no layer, for an unknown cause. So the zero of these shifts is unsure by about that much, and those from the blank were mostly more negative than the measured ones.", "threshold_shift_of_all_cells_V": {"mean": -0.535, "standard_error": 0.074, "cells": 128, "mean_from_the_stack_with_no_layer": -0.322}, "r2SCAN": {"vacuum_step_hafnia_less_silica_eV": -1.587, "slab_gap_eV": 3.806, "highest_filled_state_shares": {"O": 0.94, "Si": 0.04, "Hf": 0.0, "Ba": 0.01, "Y": 0.01}, "lowest_empty_state_shares": {"O": 0.4, "Si": 0.0, "Hf": 0.6, "Ba": 0.0, "Y": 0.0}, "threshold_shift_V": 0.016, "largest_force_left_eV_per_angstrom": 0.098, "dopants": {"Ba": {"effective_coordination_number": 4.83, "oxygen_bond_angstrom": 2.703, "share_of_its_oxygens_on_Si": 0.55, "share_of_its_oxygens_on_Hf": 0.73}, "Y": {"effective_coordination_number": 5.07, "oxygen_bond_angstrom": 2.276, "share_of_its_oxygens_on_Si": 0.33, "share_of_its_oxygens_on_Hf": 0.75}}, "Si_O_Si_bridges": 44, "oxygens_on_one_Si": 8, "O_O_bonds": 0}, "structure_from_the_learned_potentials": {"cell_angstrom": [10.5, 10.5, 28.0], "elements": "O O O O O Si Si O O O O O O O Si O O Si O O O Si Si Si Si O O Si O O O Si O Si O O O O O O O Si O O O Si O Si O O Si Si O O Si O Si O O Si Si O O O Si O Si O O Si O Si Hf Hf Hf Hf Hf O O O O Hf O O Hf O Hf Hf Hf O O O O Hf O Hf O O O O O O O O O O O O O O O Hf Hf O Hf O Hf O O O Hf O Hf O O O O Hf O Hf O Hf Hf Hf O O O O O O O O O Hf O Ba Y O Y O O O Ba", "tags": "111011110011111000011110100010110000011011011000010000010010110001100001212121212122212122111222111222212211211212212212111122111111212212212211111111111", "positions_angstrom": [[7.093, 7.571, 11.407], [4.612, 3.226, 15.316], [2.4, 4.85, 9.986], [6.349, 4.383, 5.744], [6.773, 8.993, 9.214], [3.161, 6.643, 13.791], [3.477, 4.957, 11.224], [4.883, 5.809, 11.013], [3.03, 7.819, 6.096], [0.044, 4.913, 8.474], [0.028, 0.346, 9.888], [10.245, 3.338, 13.45], [7.216, 10.228, 11.441], [7.523, 5.002, 11.301], [1.639, 8.24, 12.108], [4.617, 9.996, 6.265], [5.6, 1.878, 5.75], [1.66, 4.864, 8.531], [2.139, 3.711, 7.498], [2.838, 5.576, 12.596], [4.646, 6.496, 14.418], [7.758, 3.506, 10.712], [2.5, 9.068, 9.407], [7.954, 4.515, 6.008], [6.455, 6.159, 10.785], [3.749, 8.804, 8.445], [10.024, 2.492, 7.43], [2.183, 3.877, 5.878], [6.66, 3.354, 9.558], [4.959, 3.397, 7.824], [3.704, 8.165, 16.892], [0.884, 2.17, 13.407], [3.728, 3.622, 5.448], [8.817, 10.15, 6.144], [9.662, 0.844, 5.413], [1.021, 2.878, 5.282], [1.15, 9.013, 8.443], [3.848, 1.092, 16.842], [6.552, 6.361, 9.187], [2.187, 6.271, 7.936], [1.269, 1.828, 11.814], [6.323, 1.096, 11.605], [5.723, 0.973, 8.223], [9.183, 8.74, 10.011], [5.473, 1.096, 12.995], [6.803, 7.678, 8.295], [1.872, 5.429, 5.469], [10.202, 9.527, 8.927], [5.679, 7.827, 7.126], [2.331, 7.995, 10.608], [5.149, 3.364, 6.196], [10.038, 2.383, 5.802], [9.385, 9.998, 7.646], [8.171, 4.303, 7.624], [5.798, 0.552, 6.641], [2.566, 0.067, 10.074], [9.48, 3.697, 8.372], [8.848, 3.365, 5.262], [0.083, 0.971, 14.135], [4.233, 8.568, 6.931], [7.646, 8.895, 10.583], [9.153, 3.294, 9.915], [7.244, 10.468, 6.261], [8.555, 5.945, 5.492], [9.135, 7.288, 6.211], [5.289, 1.545, 10.45], [5.544, 2.358, 9.004], [8.223, 7.359, 7.57], [0.26, 7.228, 6.389], [1.817, 6.752, 6.424], [8.934, 8.699, 5.41], [1.239, 0.454, 10.984], [0.984, 1.324, 22.302], [5.038, 4.989, 18.622], [3.578, 3.074, 21.217], [7.856, 10.302, 17.135], [8.827, 6.574, 21.194], [6.807, 1.598, 17.846], [2.462, 4.823, 20.921], [7.652, 3.318, 15.296], [7.707, 4.825, 20.909], [0.162, 4.702, 18.496], [4.949, 3.078, 22.69], [7.391, 10.068, 22.727], [6.243, 1.322, 22.313], [8.928, 10.144, 19.076], [3.579, 6.576, 21.214], [8.058, 3.088, 17.223], [8.825, 10.074, 21.193], [2.136, 3.072, 22.738], [1.513, 4.726, 16.996], [0.501, 7.247, 12.521], [2.961, 8.154, 13.162], [6.244, 4.824, 22.31], [10.194, 3.074, 22.669], [0.988, 4.822, 22.304], [1.14, 9.782, 12.093], [4.15, 5.168, 16.834], [9.3, 1.387, 16.946], [4.989, 1.33, 20.731], [4.989, 8.324, 20.73], [7.392, 6.574, 22.725], [2.134, 6.574, 22.73], [3.865, 10.064, 19.18], [7.708, 8.323, 20.906], [10.236, 1.327, 20.712], [9.157, 3.123, 19.045], [9.1, 6.537, 19.105], [10.236, 8.328, 20.714], [6.199, 6.854, 18.451], [6.685, 4.534, 17.594], [6.245, 8.322, 22.309], [7.869, 6.449, 17.397], [7.392, 3.075, 22.727], [0.988, 8.325, 22.301], [6.01, 9.668, 17.667], [3.577, 10.077, 21.213], [4.948, 10.077, 22.685], [0.991, 6.875, 18.181], [2.133, 10.075, 22.734], [4.346, 2.787, 13.361], [7.31, 6.265, 15.505], [4.906, 1.15, 18.427], [7.497, 0.048, 15.241], [10.195, 6.575, 22.668], [4.948, 6.576, 22.69], [4.186, 3.098, 18.856], [4.754, 8.344, 18.551], [5.748, 4.185, 13.318], [2.563, 6.484, 16.93], [2.068, 6.472, 14.991], [5.816, 4.907, 15.118], [8.825, 3.075, 21.194], [10.493, 1.224, 18.623], [2.46, 1.326, 20.919], [10.236, 4.822, 20.716], [0.889, 9.994, 18.264], [2.463, 8.328, 20.92], [4.986, 4.829, 20.731], [3.679, 6.525, 19.066], [10.192, 10.08, 22.667], [7.707, 1.324, 20.915], [8.773, 8.346, 17.145], [10.249, 8.407, 18.617], [3.794, 3.432, 11.576], [9.884, 5.748, 14.054], [2.822, 2.99, 16.533], [2.34, 2.529, 14.15], [8.592, 1.708, 14.138], [1.176, 2.779, 18.423], [7.536, 2.267, 11.804], [9.271, 4.874, 17.067], [4.917, 9.534, 14.971]]}, "structure_after_r2SCAN": {"cell_angstrom": [10.5, 10.5, 28.0], "elements": "O O O O O Si Si O O O O O O O Si O O Si O O O Si Si Si Si O O Si O O O Si O Si O O O O O O O Si O O O Si O Si O O Si Si O O Si O Si O O Si Si O O O Si O Si O O Si O Si Hf Hf Hf Hf Hf O O O O Hf O O Hf O Hf Hf Hf O O O O Hf O Hf O O O O O O O O O O O O O O O Hf Hf O Hf O Hf O O O Hf O Hf O O O O Hf O Hf O Hf Hf Hf O O O O O O O O O Hf O Ba Y O Y O O O Ba", "tags": "111011110011111000011110100010110000011011011000010000010010110001100001212121212122212122111222111222212211211212212212111122111111212212212211111111111", "positions_angstrom": [[7.09, 7.565, 11.394], [4.632, 3.163, 15.211], [2.386, 4.859, 9.975], [6.349, 4.383, 5.744], [6.784, 8.993, 9.213], [3.144, 6.619, 13.723], [3.488, 4.945, 11.179], [4.886, 5.812, 10.993], [3.03, 7.819, 6.096], [0.044, 4.913, 8.474], [0.022, 0.356, 9.869], [10.218, 3.303, 13.358], [7.246, 10.222, 11.434], [7.539, 5.0, 11.28], [1.628, 8.231, 12.062], [4.617, 9.996, 6.265], [5.6, 1.878, 5.75], [1.66, 4.864, 8.531], [2.139, 3.711, 7.498], [2.827, 5.535, 12.549], [4.624, 6.461, 14.344], [7.764, 3.499, 10.701], [2.499, 9.067, 9.393], [7.954, 4.515, 6.008], [6.459, 6.151, 10.774], [3.749, 8.804, 8.445], [10.024, 2.492, 7.43], [2.183, 3.877, 5.878], [6.667, 3.351, 9.549], [4.959, 3.397, 7.824], [3.679, 8.12, 16.753], [0.886, 2.173, 13.336], [3.728, 3.622, 5.448], [8.817, 10.15, 6.144], [9.662, 0.844, 5.413], [1.021, 2.878, 5.282], [1.15, 9.013, 8.443], [3.826, 1.032, 16.7], [6.551, 6.358, 9.178], [2.187, 6.271, 7.936], [1.299, 1.833, 11.759], [6.341, 1.081, 11.582], [5.723, 0.973, 8.223], [9.195, 8.731, 10.01], [5.47, 1.073, 12.955], [6.803, 7.678, 8.295], [1.872, 5.429, 5.469], [10.202, 9.527, 8.927], [5.679, 7.827, 7.126], [2.34, 7.989, 10.581], [5.149, 3.364, 6.196], [10.038, 2.383, 5.802], [9.385, 9.998, 7.646], [8.171, 4.303, 7.624], [5.798, 0.552, 6.641], [2.572, 0.07, 10.046], [9.48, 3.697, 8.372], [8.848, 3.365, 5.262], [0.137, 0.947, 14.067], [4.233, 8.568, 6.931], [7.66, 8.884, 10.577], [9.159, 3.276, 9.911], [7.244, 10.468, 6.261], [8.555, 5.945, 5.492], [9.135, 7.288, 6.211], [5.305, 1.533, 10.441], [5.544, 2.359, 9.002], [8.223, 7.359, 7.57], [0.26, 7.228, 6.389], [1.817, 6.752, 6.424], [8.934, 8.699, 5.41], [1.245, 0.454, 10.946], [0.983, 1.269, 22.14], [5.019, 4.94, 18.467], [3.577, 3.019, 21.055], [7.821, 10.239, 16.981], [8.825, 6.519, 21.032], [6.788, 1.539, 17.7], [2.461, 4.768, 20.76], [7.625, 3.256, 15.156], [7.706, 4.77, 20.748], [0.124, 4.656, 18.346], [4.948, 3.023, 22.529], [7.39, 10.013, 22.565], [6.242, 1.267, 22.152], [8.902, 10.095, 18.916], [3.578, 6.521, 21.053], [8.03, 3.03, 17.073], [8.823, 10.019, 21.031], [2.134, 3.016, 22.576], [1.501, 4.684, 16.88], [0.488, 7.242, 12.46], [2.951, 8.132, 13.107], [6.242, 4.769, 22.149], [10.192, 3.018, 22.507], [0.987, 4.766, 22.142], [1.144, 9.778, 12.051], [4.124, 5.113, 16.693], [9.26, 1.332, 16.759], [4.987, 1.275, 20.57], [4.988, 8.269, 20.568], [7.391, 6.519, 22.563], [2.133, 6.519, 22.569], [3.847, 10.008, 19.023], [7.707, 8.268, 20.744], [10.234, 1.272, 20.55], [9.139, 3.062, 18.888], [9.082, 6.465, 18.946], [10.235, 8.273, 20.552], [6.172, 6.796, 18.284], [6.664, 4.474, 17.455], [6.244, 8.266, 22.147], [7.848, 6.384, 17.248], [7.39, 3.02, 22.565], [0.986, 8.27, 22.14], [5.976, 9.622, 17.505], [3.576, 10.022, 21.052], [4.946, 10.022, 22.524], [0.963, 6.83, 18.059], [2.132, 10.019, 22.573], [4.328, 2.76, 13.263], [7.317, 6.194, 15.362], [4.888, 1.093, 18.278], [7.472, -0.028, 15.098], [10.193, 6.52, 22.506], [4.947, 6.52, 22.528], [4.163, 3.041, 18.7], [4.739, 8.297, 18.395], [5.708, 4.17, 13.2], [2.545, 6.445, 16.833], [2.033, 6.449, 14.902], [5.798, 4.86, 15.006], [8.824, 3.02, 21.032], [10.458, 1.168, 18.448], [2.459, 1.271, 20.757], [10.235, 4.767, 20.554], [0.854, 9.938, 18.104], [2.462, 8.272, 20.759], [4.985, 4.774, 20.569], [3.655, 6.473, 18.91], [10.191, 10.025, 22.506], [7.706, 1.268, 20.754], [8.729, 8.284, 17.002], [10.215, 8.363, 18.455], [3.807, 3.409, 11.471], [9.854, 5.718, 13.965], [2.823, 2.959, 16.422], [2.329, 2.562, 14.076], [8.623, 1.626, 14.078], [1.142, 2.708, 18.243], [7.543, 2.255, 11.785], [9.255, 4.812, 16.905], [4.819, 9.584, 14.883]]}, "run_times": ["melt and quench of 2 cells with the learned potential PET-MAD, 64 runs (153 atoms): 1,870 to 5,090 s each on 4 vCPUs (AMD EPYC, Intel Xeon).", "r²SCAN relaxation, 128 runs (153 atoms): 103 to 1,250 s each on 16 vCPUs (AMD EPYC, Intel Xeon).", "HSE06 single point, 4 runs (153 atoms): 381 to 768 s each on 16 vCPUs (AMD EPYC, Intel Xeon)."]}